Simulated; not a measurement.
{"formula": "C3H8N2S2", "space_group": "P2_1/c", "property": "relaxed structure and formation energy", "method": {"name": "r²SCAN+rVV10", "program": "dft", "known_error": "On molecular and organic crystals with hydrogen in our tests, none with a Hubbard U, it put 14 formation energies 0.1 eV per atom below their measured enthalpies, and made volumes 5% too small, on average. Its competing phases and elements may have used any of our builds. Put on one zero, their energies agreed within 0.13 meV per atom in nine of ten, but about one magnetic run in fifty ended in another state."}, "notes": ["The hull is built from a list of measured and predicted phases of these elements, in the same method. Most of those were relaxed by a learned potential and then loosely by DFT, which in a few left the potential's cell as it was.", "The formation energy leaves out zero-point energy, which matters with so much hydrogen, and in our tests those of compounds rich in N–H bonds lay 0.06 to 0.19 eV per atom below their measured enthalpies.", "The cohesive energy is relative to free atoms, and not to free molecules.", "An organic compound can lie far above the hull and still keep, since its bonds change only over high barriers.", "The groups are judged by their atoms' distances, and leave out bonds to metals.", "A label such as C1 counts that element's sites, in the structure's order.", "The formation energy is relative to graphite, H₂ molecules, N₂ molecules and orthorhombic S₈.", "Our list of phases has no other structure of this formula, so none was compared.", "In a crystal of molecules, the gap in r²SCAN+rVV10 was typically 35 to 45% narrower than by G₀W₀ in our tests."], "values": {"formation_energy_eV_per_atom": -0.176, "energy_above_hull_meV_per_atom": 107, "cohesive_energy_eV_per_atom": 4.01, "band_gap_eV": 3.0, "gap_is_direct": false, "least_direct_gap_eV": 3.09, "density_g_per_cm3": 1.52, "volume_Å3_per_atom": 9.94, "magnetic_order": "none", "covalent_groups_of_non_metals_per_formula_unit": {"C3H8N2S2": 1}, "dimensions_of_bonding": 0, "is_polar": false, "nearest_neighbours_Å": {"H–N": 1.02, "C–H": 1.09, "C–N": 1.34, "C–S": 1.71}, "neighbours": {"C1 and C3": "2 H at 1.09 Å (108° apart), 1 N at 1.45 to 1.48 Å and 1 C at 1.51 Å (N–C–C 111 to 113°)", "C2": "1 N at 1.34 Å and 2 S at 1.71 and 1.72 Å", "H1, H4 and H5": "1 N at 1.02 to 1.04 Å, facing 1 S at 2.30 to 2.36 Å (N–H···S 145 to 162°)", "H2, H3, H6 and H7": "1 C at 1.09 Å", "H8": "1 N at 1.04 Å, facing 1 S at 2.20 Å (N–H···S 168°)", "N1": "1 H at 1.02 Å and 2 C at 1.34 and 1.45 Å (C–N–C 127°)", "N2": "3 H at 1.04 Å and 1 C at 1.48 Å", "S1 and S2": "1 C at 1.71 to 1.72 Å"}, "lowest_mixture_of_other_formulas": [{"formula": "(NH4)2S", "space_group": "Fm-3m", "share_of_atoms": 0.55, "formation_energy_eV_per_atom": -0.377, "structure_is_from": "OQMD"}, {"formula": "(NH4)2S5", "space_group": "P2_1/c", "share_of_atoms": 0.25, "formation_energy_eV_per_atom": -0.3, "structure_is_from": "the Materials Project"}, {"formula": "C", "share_of_atoms": 0.2}], "energy_above_that_mixture_meV_per_atom": 107}, "measured": ["Measured at an unlisted temperature: a = 7.017 Å, b = 10.229 Å, c = 8.706 Å and β = 92.56° (Yamin et al., Acta Crystallographica E, 2002; COD 2201001). The relaxed volume is 4.5% smaller. In the measured cell, the relaxed fractional coordinates put every atom but H within 0.05 Å of its measured place, and every H within 0.30 Å. A measured place of H is often rough, above all where it was found with X-rays, which hardly see H and put it too near the atom that it is bonded to.", "Measured: volume 10.41 Å³/atom (293 K, diffraction)."], "structure": {"cell": {"a": 6.983, "b": 10.121, "c": 8.439, "beta": 91.81}, "sites": [["C", "4e", 0.1187, 0.1198, 0.3676], ["C", "4e", 0.1531, 0.6341, 0.3314], ["C", "4e", 0.3259, 0.1057, 0.3228], ["H", "4e", 0.0113, 0.215, 0.7451], ["H", "4e", 0.0579, 0.0229, 0.391], ["H", "4e", 0.1134, 0.1786, 0.4761], ["H", "4e", 0.2742, 0.0218, 0.0949], ["H", "4e", 0.3067, 0.5887, 0.7445], ["H", "4e", 0.3854, 0.1974, 0.2776], ["H", "4e", 0.4119, 0.076, 0.427], ["H", "4e", 0.4931, 0.5077, 0.6734], ["N", "4e", 0, 0.6845, 0.2532], ["N", "4e", 0.3488, 0.0021, 0.2005], ["S", "4e", 0.1944, 0.0335, 0.8289], ["S", "4e", 0.3006, 0.7405, 0.4343]], "relaxed_in": "r²SCAN+rVV10", "before_relaxation": {"source": "a measured one from the Crystallography Open Database", "space_group": "P2_1/c", "cell": {"a": 7.017, "b": 10.229, "c": 8.706, "beta": 92.56}, "sites": [["C", "4e", 0.1216, 0.1166, 0.3649], ["C", "4e", 0.1525, 0.6322, 0.3297], ["C", "4e", 0.3257, 0.1028, 0.3186], ["H", "4e", 0.0265, 0.238, 0.7296], ["H", "4e", 0.0704, 0.0304, 0.384], ["H", "4e", 0.12, 0.1656, 0.4602], ["H", "4e", 0.2731, 0.0227, 0.1153], ["H", "4e", 0.3064, 0.5756, 0.734], ["H", "4e", 0.3697, 0.1859, 0.2801], ["H", "4e", 0.4058, 0.0798, 0.4083], ["H", "4e", 0.4662, 0.5046, 0.6737], ["N", "4e", 0.0013, 0.6821, 0.2507], ["N", "4e", 0.3447, 0.0011, 0.1984], ["S", "4e", 0.1936, 0.0335, 0.8287], ["S", "4e", 0.2985, 0.7382, 0.4314]]}}, "notes_on_the_results": {"notes": ["DFT reaches this structure both by itself and after a learned potential has taken the relaxation's first steps. No distortion of lower symmetry was looked for, except any that an order of spins or orbitals brings, so the crystal may be unstable against one.", "The strongest bonds, judged by their lengths, form separate C₃H₈N₂S₂ groups, and the shortest contact between those is H–H at 2.08 Å. Between atoms other than H it is N–S at 3.23 Å.", "The relaxed crystal is itself among the listed phases, and the Materials Project or the COD lists a sample in its space group.", "No moments survive from a start with parallel spins.", "The band gap is indirect, from the zone-boundary point k = (0, 0.5, 0) to the zone-boundary point k = (0.5, 0, 0). The least direct gap lies at the zone-boundary point k = (0.5, 0, 0). Here k is in the reciprocal axes of the conventional cell."]}, "run_times": {"relaxation_and_ground_state": ["The learned potential PET-MAD, first guess at the structure, which DFT may not use (60 atoms): 33 s on 4 vCPUs (AMD EPYC).", "r²SCAN+rVV10 single point, 2 runs (60 atoms, 16 k-points, spin-polarised): 11 to 13 s each on 16 vCPUs (AMD EPYC).", "r²SCAN+rVV10 relaxation, 4 runs (60 atoms): from 14 s (12 k-points, 6 steps) to 21 s (16 k-points, 11 steps) on 16 vCPUs (AMD EPYC), summing to 65 s.", "r²SCAN+rVV10 single point with band energies, 2 runs (60 atoms, 16 k-points): 15 s (bands at 43 k-points) and 21 s (bands at 70 k-points) on 16 vCPUs (AMD EPYC).", "Together these used 36 vCPU-minutes."]}}